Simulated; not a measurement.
{"property": "formation energy and charge levels of a defect in a 2D semiconductor or insulator", "host": "monolayer arsenene (buckled honeycomb)", "formula": "As", "defect": "an adatom of O", "symbol": "O_ad", "series": ["Adatoms on monolayer arsenene, with what is put in changing", "Monolayers with O as an adatom, with the host changing"], "method": "Plane-wave PAW DFT in our DFT code, on a free-standing monolayer that repeats only in its plane, with no symmetry and no vibrations. r²SCAN+rVV10 made 96 rough relaxations in a cell of 32 sites at one k-point, from different sites, remade bonds, random moves and net spins, and from the lowest neutral shapes among 120 relaxations in the learned potential PET-MAD and in another. r²SCAN+rVV10 relaxed the lowest few at each charge in the main cell of 72 sites at Γ, and HSE06, which has no dispersion here, relaxed the lowest few of those, and each charge's shape at the next. r²SCAN+rVV10 also tried HSE06's lowest. rev-vdW-DF2 relaxed only r²SCAN+rVV10's lowest, or failing that HSE06's. Each of these three functionals has its own lattice, which is held. Forces were brought under 0.025 eV/Å. The charges from −2 to +2 were tried. The screened hybrid is a single point on HSE06's structure. It is r²SCAN with a share of exact exchange that follows the sheet's calculated screening, from 8% at short range to 100% at long range. Spin–orbit coupling is only in the values that name it, which are single points with any moment along the normal. Each listed charge's lowest state in the main cell was tested by our DFT code's search for lower electronic states. A charged cell is corrected to a lone defect by our own form of the dielectric-slab correction (after Komsa and others, Phys. Rev. X 4, 031044), with r²SCAN+rVV10's static polarisabilities and the far atoms' potentials. The large cell has 162 sites.", "lab_check_and_known_error": "This kind missed its lab check for levels, sites and ionisation energies, and passed it for the type of doping. The levels were measured by tunnelling in Mo and W dichalcogenides on substrates, while these sheets are free, and are themselves uncertain by 0.1 to 0.35 eV. With spin–orbit shifts added, HSE06's one-electron levels missed 21 measured depths by 0.30 eV on average (14% of the gap, against a mark of 10%), mostly by being shallower, and ordered 87% of clearly different pairs rightly. Its charge transition levels missed 12 by 0.29 eV (15%), the screened hybrid's by 0.27 (14%), and both ordered only 55% rightly. HSE06 had the measured type of doping in 24 of 26 cases, and the site, shape or spin in 10 of 14, some of them measured on thicker crystals, and two hosts' ionisation energies missed by 3% on average. Before doubtful measurements were set aside those were 25 of 29, 10 of 15 and, for three hosts, 6%. No formation energy was checked against a measurement. In r²SCAN+rVV10, and mostly in Mo and W dichalcogenides, a cell about twice as large moved formation energies and levels by 0.02 eV on average (under 1% of the mean energy or gap), though a shallow carrier's can move by 0.2. In that functional VASP repeated 49 formation energies to 0.02 eV on average (0.7% of their mean size), and 99 levels to under 0.01 eV (0.3% of the gap). In 59 cases from across this kind, a search with three times the starts found an HSE06 state that was over 0.1 eV lower (4% of a typical gap) at 10 of 195 charges, by up to 0.85 eV, though at none in a Mo or W dichalcogenide.", "definitions": "A defect counts as named while its guests stay near their sites and no other atom leaves its own by most of a bond. Other defects of the same atoms, such as swaps, weren't searched in full. Charge transition levels are thermodynamic, between the lowest shapes and spins found at each charge, and include the weakly screened energy of charging a sheet in vacuum. Of the band gaps, only the screened hybrid's and G₀W₀'s have that energy too, so a level just beyond another method's edge (a negative depth) can be inside a free sheet's gap. The screened hybrid's depths can be a few tenths of an eV too large, as its gap is mostly wider than G₀W₀'s and lacks spin–orbit coupling. A substrate or a dielectric would narrow the gap, and make donors and acceptors shallower. A carrier spreads over the cell if its mean weight on the outer half of the atoms is over 60% of that on all. A charge that is only such a carrier isn't counted, and a method that doesn't hold a charge has no value for its levels. A defect that is positive at mid-gap acts as a donor, and one that is negative as an acceptor, while a neutral one may still be a deep trap. There two charges are given where a level lies within 0.1 eV, and a neutral defect's spread carrier counts as given up. The screening length is 2π times the in-plane polarisability. One-electron levels are Kohn–Sham eigenvalues above that method's valence band, aligned by the far atoms with no charge correction. They're among the ten bands on either side of the last filled one, less those that spread over the cell. Without spin or spin–orbit coupling each holds two electrons. HSE06's solid reservoirs have r²SCAN+rVV10's cells, which are scaled to its own minimum unless they hold layers, chains or molecules. In a limit that is rich in one of the host's elements, the monolayer sets the other's, and no further compound is considered. A method in which the monolayer is unstable against its elements has no such limits. Heights count from the bent sheet, and nearest atoms are in Å from the defect's middle, with z along the normal. Moments are Hirshfeld's. A small v is a vacancy.", "notes": ["O_ad(-2) fits the model of its charge poorly, so its correction is less sure.", "In r²SCAN+rVV10 the level to the charge +2 lies well inside the valence band, and isn't listed.", "At the charge +1, r²SCAN+rVV10 didn't hold a further hole at the defect.", "In HSE06 the level to the charge -1 lies well inside the conduction band, and isn't listed."], "host_values": {"lattice_constants_Å": {"HSE06": [3.566], "r²SCAN+rVV10": [3.562], "rev-vdW-DF2": [3.593]}, "bonds_in_HSE06_Å": {"As–As": [2.47]}, "band_gap_eV": {"HSE06": 2.27, "screened hybrid": 3.08, "r²SCAN+rVV10": 1.92, "rev-vdW-DF2": 1.56, "r²SCAN+rVV10 with spin–orbit coupling": 1.8, "G₀W₀ from r²SCAN, on HSE06's structure": 3.05}, "valence_band_from_the_vacuum_eV": {"HSE06": -5.86, "screened hybrid": -6.29, "r²SCAN+rVV10": -5.67, "rev-vdW-DF2": -5.49, "r²SCAN+rVV10 with spin–orbit coupling": -5.54}, "static_screening_length_in_r²SCAN+rVV10_Å": 25.6}, "formation_energy_when_neutral_eV": {"caution": "Some of these results are doubtful; see the notes after them.", "from O₂ gas": {"HSE06": -1.04, "r²SCAN+rVV10": -1.19, "rev-vdW-DF2": -1.3, "r²SCAN+rVV10 in the large cell": -1.1}, "notes_on_the_results": {"caution": ["The defect overlaps its images, so this value depends on the cell's size. In r²SCAN+rVV10 it moves by +0.12 eV from Γ to the zone's boundary. The defect bends or strains the whole cell, so its energies depend on the cell's size, and a substrate would change them."]}}, "energy_released_as_the_free_neutral_atom_joins_the_sheet_eV": {"HSE06": 3.76, "r²SCAN+rVV10": 4.02, "rev-vdW-DF2": 4.38, "r²SCAN+rVV10 in the large cell": 3.93}, "charge_with_the_Fermi_level_at_mid_gap": {"HSE06": "0", "screened hybrid": "0", "r²SCAN+rVV10": "0", "rev-vdW-DF2": "0"}, "charges_stable_within_the_gap": {"HSE06": [0], "screened hybrid": [0]}, "charge_transition_levels": [{"transition": "(0/-2)", "from_the_vacuum_eV": {"HSE06": -3.06, "screened hybrid": -3.1, "r²SCAN+rVV10": -3.11, "rev-vdW-DF2": -3.21, "r²SCAN+rVV10 with spin–orbit coupling": -3.11, "r²SCAN+rVV10 in the large cell": -3.18}, "above_the_valence_band_eV": {"HSE06": 2.8, "screened hybrid": 3.19, "r²SCAN+rVV10": 2.56, "rev-vdW-DF2": 2.29, "r²SCAN+rVV10 with spin–orbit coupling": 2.43, "r²SCAN+rVV10 in the large cell": 2.49}, "below_the_conduction_band_eV": {"HSE06": -0.53, "screened hybrid": -0.11, "r²SCAN+rVV10": -0.64, "rev-vdW-DF2": -0.72, "r²SCAN+rVV10 with spin–orbit coupling": -0.64, "r²SCAN+rVV10 in the large cell": -0.57}}], "agreement_of_the_methods": "HSE06, r²SCAN+rVV10 and rev-vdW-DF2 agree on the sign of the formation energy from the elements, and span 0.26 eV, or 20% of the largest. HSE06, screened hybrid, r²SCAN+rVV10 and rev-vdW-DF2 agree on its charge at mid-gap. From the vacuum, the 4 functionals' (0/-2) levels span 0.15 eV, or 7% of HSE06's gap.", "states": [{"charge": 0, "method": "HSE06", "net_spin_μB": 0, "structure": "One O lies 0.69 Å beyond the sheet's outer plane of atoms, bridging two atoms, with 2 As at 1.79 and 1.82 Å. Of the host's atoms, these have drawn apart: As–As from 2.47 to 3.11 Å. The sheet bends by 0.6 Å across the cell.", "Bader_charges_e": ["O -1.20"], "one_electron_levels_in_the_gap_eV": {"HSE06": [], "r²SCAN+rVV10 with spin–orbit coupling": []}, "nearest_atoms": ["O 0.00 0.00 1.97", "As 1.54 0.89 1.82", "As -0.87 -0.51 0.46", "As -2.93 0.50 1.33", "As -1.03 -2.79 1.33", "As 0.97 2.53 0.06", "As 2.68 -0.44 0.06", "As -0.85 3.65 1.32", "As 2.74 -2.58 1.32"], "next_states_found": [{"higher_by_eV": {"HSE06": 0.53}, "net_spin_μB": 0, "structure": "One O lies 1.30 Å beyond the sheet's outer plane of atoms, in line with a site of As along the normal, with 1 As at 1.64 Å. The sheet bends by 0.2 Å across the cell."}]}, {"charge": -2, "method": "HSE06", "net_spin_μB": 0, "structure": "One O lies 1.26 Å beyond the sheet's outer plane of atoms, bridging two atoms, with 2 As at 1.87 Å. Of the host's atoms, these have drawn apart: As–As from 2.47 to 3.11 Å (×2). The sheet bends by 0.4 Å across the cell.", "Bader_charges_e": ["O -1.22"], "one_electron_levels_in_the_gap_eV": {"HSE06": ["0.08: filled, 97% on As", "0.14: filled, 95% on As, 5% on O", "0.71: filled, 97% on As", "1.14: filled, 97% on As"], "r²SCAN+rVV10 with spin–orbit coupling": ["0.12 (×2): filled", "0.59 (×2): filled", "1.01 (×2): filled"]}, "charge_correction_eV": 2.87, "nearest_atoms": ["O 0.00 0.00 2.23", "As 1.52 -0.55 1.29", "As -1.51 -0.55 1.29", "As 0.00 2.58 1.02", "As 0.01 -1.59 -0.36", "As 1.73 1.37 -0.26", "As -1.72 1.38 -0.27"], "next_states_found": [{"higher_by_eV": {"HSE06": 0.08}, "net_spin_μB": 0, "structure": "One O lies 1.35 Å beyond the sheet's outer plane of atoms, leaning from its nearest atom, with 1 As at 1.72 Å. Of the host's atoms, these have drawn apart: As–As from 2.47 to 3.57 Å. The sheet bends by 0.4 Å across the cell."}, {"higher_by_eV": {"HSE06": 0.52}, "net_spin_μB": 0, "structure": "One As lies 1.45 Å inwards from a site of As, with 1 O at 1.66 Å and 3 As at 2.71 Å. One O lies 0.20 Å outwards from a site of As, with 1 As at 1.66 Å. The sheet bends by 0.6 Å across the cell."}]}], "lowest_neutral_shapes_of_the_search": [{"method": "r²SCAN+rVV10, roughly, in the small cell", "above_the_lowest_eV": 0.0, "net_spin_μB": 0, "structure": "One O lies 0.66 Å beyond the sheet's outer plane of atoms, bridging two atoms, with 2 As at 1.79 and 1.83 Å. Of the host's atoms, these have drawn apart: As–As from 2.47 to 3.08 Å. The sheet bends by 0.3 Å across the cell."}, {"method": "r²SCAN+rVV10, roughly, in the small cell", "above_the_lowest_eV": 0.31, "net_spin_μB": 0, "structure": "One O lies 1.33 Å beyond the sheet's outer plane of atoms, in line with a site of As along the normal, with 1 As at 1.64 Å."}, {"method": "r²SCAN+rVV10, roughly, in the small cell", "above_the_lowest_eV": 0.94, "net_spin_μB": 0, "structure": "One As lies 0.29 Å outwards and 0.96 Å sideways from a site of As, with 3 As at 2.40, 2.53 and 2.59 Å. From it, that site's other neighbours are 1 As at 4.12 Å. One O lies 2.33 Å inwards and 0.99 Å sideways from a site of As, with 2 As at 1.81 Å. Of the host's atoms, these have drawn apart: As–As from 2.47 to 3.52 Å. The sheet bends by 0.4 Å across the cell."}, {"method": "r²SCAN+rVV10, roughly, in the small cell", "above_the_lowest_eV": 1.19, "net_spin_μB": 0, "structure": "One O lies 1.04 Å beyond the sheet's outer plane of atoms, bridging two atoms, with 2 As at 1.85 Å."}], "run_times": ["r²SCAN+rVV10 single point in our DFT code (32 atoms): 14 s on 4 vCPUs (AMD EPYC).", "r²SCAN+rVV10 rough relaxations of the search, up to eight in turn, in our DFT code, 17 runs (33 atoms): 50 to 2,115 s each on 4 vCPUs (AMD EPYC, Intel Xeon).", "relaxations with a learned potential, and not DFT (33 atoms): 6 s on one shared H100.", "relaxations with the learned potential PET-MAD, and not DFT (33 atoms): 129 s on 16 vCPUs (AMD EPYC).", "r²SCAN+rVV10 single point in our DFT code, 5 runs (72 to 73 atoms): 27 to 151 s each on 16 vCPUs (AMD EPYC, Intel Xeon).", "r²SCAN+rVV10 relaxation in our DFT code, 14 runs (73 atoms): 55 to 562 s each on 16 vCPUs (AMD EPYC, Intel Xeon).", "HSE06 single point in our DFT code (72 atoms): 10 s on one H200.", "HSE06 relaxation in our DFT code, 5 runs (73 atoms): 10 to 30 s each on one H200.", "HSE06 relaxation in our DFT code, 4 runs (73 atoms): 239 to 4,702 s each on 16 vCPUs (AMD EPYC, Intel Xeon).", "HSE06 search for a lower electronic state in our DFT code, 2 runs (73 atoms): 28 to 32 s each on one H200.", "r²SCAN+rVV10 search for a lower electronic state in our DFT code, 4 runs (73 atoms): 104 to 186 s each on 16 vCPUs (AMD EPYC, Intel Xeon).", "screened hybrid single point in our DFT code (72 atoms): 25 s on one H100.", "screened hybrid single point with a search for a lower electronic state in our DFT code, 2 runs (73 atoms): 34 to 89 s each on one H200.", "rev-vdW-DF2 single point in our DFT code (72 atoms): 40 s on 16 vCPUs (Intel Xeon).", "rev-vdW-DF2 relaxation with a search for a lower electronic state in our DFT code, 3 runs (73 atoms): 104 to 191 s each on 16 vCPUs (AMD EPYC, Intel Xeon).", "r²SCAN+rVV10 spin–orbit single point in our DFT code (72 atoms): 17 s on one H200.", "r²SCAN+rVV10 spin–orbit single point with a search for a lower electronic state in our DFT code, 2 runs (73 atoms): 10 to 23 s each on one H200.", "r²SCAN+rVV10 single point in our DFT code (162 atoms): 14 s on one H200.", "r²SCAN+rVV10 relaxation in our DFT code, 2 runs (163 atoms): 20 to 31 s each on one H200.", "HSE06 search for a lower electronic state in our DFT code, 3 runs (73 atoms): 38 to 51 s each on one H100.", "screened hybrid single point with a search for a lower electronic state in our DFT code (73 atoms): 64 s on one H100.", "r²SCAN+rVV10 spin–orbit single point with a search for a lower electronic state in our DFT code (73 atoms): 13 s on one H100.", "r²SCAN+rVV10 relaxation in our DFT code (163 atoms): 30 s on one H100."]}